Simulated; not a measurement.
{"formula": "CsRe(PO4)2", "space_group": "P-3", "property": "magnetic ground state among collinear orders", "method": {"name": "r²SCAN", "program": "dft", "known_error": "On insulators without a U in our tests, it told rightly whether a magnet has a net moment or is an antiferromagnet in 124 of 135, missed measured ordered moments by 0.4 μB on average, and gave an order to 9 of 22 that really have none. Its competing phases and elements may have used any of our builds. Put on one zero, their energies agreed within 0.13 meV per atom in nine of ten, but about one magnetic run in fifty ended in another state."}, "notes": ["The moments are spins alone, and a site's is that within a sphere whose radius is about 0.4 of its atom's shortest bond. That holds only a third to three quarters of a 4d or 5d ion's spin.", "A label such as O2 counts that element's sites, in the structure's order.", "The values with spin–orbit coupling rest on a further run, with no atom moved and the spins started along c. All the others leave it out.", "The magnetic orders were compared without spin–orbit coupling, which is strong on Re, and can change which is lowest.", "The nearest spins form triangles, whose three spins can't all be opposed. So a non-collinear order, which this search leaves out, may be lower."], "caution": "Some of these results are doubtful; see the notes after them.", "values": {"magnetic_order": "antiferromagnetic", "kind_of_order_is_decided_in_this_method": false, "net_moment_μB_per_formula_unit": 0.0, "site_moments_μB": {"Re": [0.93, -0.93], "O2": [0.03, -0.03]}, "with_spin_orbit": {"sizes_of_spin_moments_μB": {"Re": 0.89}}, "without_it_on_the_same_k_points": {"sizes_of_spin_moments_μB": {"Re": 0.93}}, "list_of_orders": [{"order": "spins opposed in 2/3 of the Re–Re pairs at 4.88 Å and all at 9.21 Å", "energy_meV_per_magnetic_atom": -1.3}, {"order": "the ground state's order (spins opposed in 2/3 of the Re–Re pairs at 4.88 Å and none at 9.21 Å)", "energy_meV_per_magnetic_atom": -1.3}, {"order": "parallel spins", "energy_meV_per_magnetic_atom": 0}, {"order": "spins opposed in none of the Re–Re pairs at 4.88 Å and all at 9.21 Å", "energy_meV_per_magnetic_atom": 0.0}]}, "structure": {"cell": {"a": 4.88, "c": 9.211}, "sites": [["Cs", "1a", 0, 0, 0], ["Re", "1b", 0, 0, 0.5], ["P", "2d", "1/3", "2/3", 0.3122], ["O", "2d", "1/3", "2/3", 0.1514], ["O", "6g", 0.0632, 0.3492, 0.3754]], "relaxed_in": "r²SCAN", "starting_structure": "a calculated one, made by putting other elements into a structure from the Materials Project or the Crystallography Open Database and relaxing it with the learned potential PET-OMat"}, "ground_state": {"method": "r²SCAN", "program": "dft", "energy_above_hull_meV_per_atom": 20}, "notes_on_the_results": {"notes": ["By their coarse meshes of k-points, the list's energies can be several meV off.", "The magnetic order is undecided, since the lowest states are too close to rank with confidence. One of them has a net moment of 2.0 μB per formula unit, and the values are for another. Spins are opposed in 2/3 of the Re–Re pairs at 4.88 Å. The spins form alternating (100) layers, 4.2 Å apart.", "This is the lowest state found from five collinear starts. The list's distances and energies, per Re, are from rougher runs with fewer k-points, on the structure relaxed from parallel spins. With the full k-points, and relaxed only where that promised a gain, this state lies 0.9 meV per Re below parallel spins. Relaxing this order promised next to no gain, so its structure is the one to which the parallel start relaxed. The gap depends on the order: in r²SCAN and on the same k-points, another state, with a net moment of 2.0 μB per formula unit, has no gap. The list leaves out the state without moments, which lies at +719. In the list, the states at 0 and 0.0 are metals.", "Without a U, the gap in r²SCAN of a compound with moments on an open d shell can be several times too narrow."]}}